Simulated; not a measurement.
{"formula": "CrVMo2O6", "space_group": "R3", "property": "surface energy and band edges", "of": {"face": "(0 0 0 1)", "terminations": ["Cr, with 3 O at 1.02 Å beneath it as cut", "Mo, with 3 O at 0.97 Å and V at 1.97 Å beneath it as cut"]}, "method": {"name": "r²SCAN+U (U = 1 eV on Cr, 1 eV on V and 2.7 eV on Mo) on a slab", "program": "our DFT code"}, "notes": ["The cut breaks 13.0 Cr–O (2.07 Å) and 13.0 Mo–O (2.12 Å) bonds per nm², for the two new faces together.", "The slab's two sides differ, so its energy and stress are their means, and any pair of numbers is in the order of the terminations.", "With a U, the d or f electrons at a face may have several states, and no other was sought.", "The slab is bare and stoichiometric. A learned potential (PET-OMat) chose its cut.", "The remaining notes are on the crystal's structure and ground state.", "In r²SCAN+U, our DFT code puts Mo₂O₃, of which our lists have no measured sample, 0.2 eV per Mo below a mixture of Mo and MoO₂, with the metal at its fitted energy. VASP, whose U acts on other orbitals, puts it 0.1 eV above. So the energy of a reaction in which trivalent Mo changes its valence is unsure by a few tenths of an eV per Mo, which can bear on the energy above the hull.", "The gap in r²SCAN+U may be too narrow, but a U on Mo or W can also open a gap in a crystal that is really a metal.", "r²SCAN+U can choose the wrong magnetic order, or give one to a crystal that really has none."], "caution": "Some of these results are doubtful; see the notes after them.", "structure": {"cell": {"a": 5.167, "c": 14.234}, "sites": [["Cr", "3a", 0, 0, 0], ["V", "3a", 0, 0, 0.4971], ["Mo", "3a", 0, 0, 0.1941], ["Mo", "3a", 0, 0, 0.6923], ["O", "9b", 0.0112, 0.3705, 0.2615], ["O", "9b", 0.0219, 0.7051, 0.0935]], "relaxed_in": "r²SCAN+U (U = 1 eV on Cr, 1 eV on V and 2.7 eV on Mo)", "starting_structure": "a calculated one from the Alexandria database", "slab": {"atoms": 60, "thickness_A": 28.5, "surface_cell": {"a": 5.17, "b": 5.17, "gamma": 120.0}}}, "values": {"mean_surface_energy_J_per_m2": null, "ionisation_energy_eV": null, "electron_affinity_eV": null}, "ground_state": {"method": "r²SCAN+U", "program": "our DFT code", "energy_above_hull_meV_per_atom": 29, "magnetic_order": "antiferromagnetic", "kind_of_order_is_decided_in_this_method": false}, "notes_on_the_results": {"notes": ["As cut, the slab has an electric field inside, from a polar cut or from charge that passes between its sides, and it wasn't relaxed. Another termination of this face needn't have one. Such a field tilts a slab's levels, and makes its energy depend on its thickness. So its figures are unreliable, and none is given as a value.", "The remaining notes are on the crystal's structure and ground state.", "The magnetic order is undecided, since the lowest states are too close to rank with confidence."], "on_the_method": {"known_error": "None applies, since it gives no value."}}, "run_times": {"this_property": ["The learned potential PET-OMat, first guess at the structure, which DFT may not use (20 atoms): 10 s on 4 vCPUs (AMD EPYC).", "The learned potential PET-OMat, screening and relaxations of candidate slabs, 8 runs: from 8 s (at most 96 atoms) to 6.0 min (at most 200 atoms, 7 faces) on 16 vCPUs (AMD EPYC), summing to 17 min.", "Our DFT code, r²SCAN+U single point, 27 runs (spin-polarised): from 20 s (20 atoms, 90 k-points) to 18 min (60 atoms, 121 k-points, cell with vacuum) on 16 vCPUs, summing to 2.8 h.", "Our DFT code, r²SCAN+U single point, 4 runs (20 atoms, spin-polarised): from 23 s (48 k-points) to 37 s (80 k-points) on 4 vCPUs (AMD EPYC), summing to 1.9 min.", "Our DFT code, r²SCAN+U single point, 2 runs (44 k-points, spin-polarised, cell with vacuum): 33 min (120 atoms) and 85 min (160 atoms) on 32 vCPUs (Intel Xeon).", "Our DFT code, r²SCAN+U relaxation in a fixed cell, 10 runs (spin-polarised): from 34 s (20 atoms, 72 k-points, 5 steps) to 13 min (120 atoms, 9 k-points, cell with vacuum, 7 steps) on 16 vCPUs (Intel Xeon), summing to 48 min.", "Our DFT code, r²SCAN+U single point with band energies, 2 runs (120 atoms, 12 k-points, spin-polarised, cell with vacuum): 8.8 min (bands at 22 k-points) and 15 min (bands at 17 k-points) on 16 vCPUs.", "Our DFT code, r²SCAN+U single point with band energies (20 atoms, 32 k-points, bands at 1 k-point, spin-polarised): 11 s on 4 vCPUs (AMD EPYC).", "Our DFT code, HSE06 single point with band energies (20 atoms, 32 k-points, bands at 4 k-points, spin-polarised): 82 s on 16 vCPUs (AMD EPYC).", "Our DFT code, HSE06 single point, unfinished (80 atoms, 8 k-points, spin-polarised, cell with vacuum): 5.0 h on 32 vCPUs (AMD EPYC).", "Our DFT code, HSE06 single point (80 atoms, 4 k-points, spin-polarised, cell with vacuum): 2.4 h on 32 vCPUs (Intel Xeon).", "Together these used 371 vCPU-hours.", "These runs were for 10 cuts of its faces together."]}}